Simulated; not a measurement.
{"formula": "Ti2NiP", "space_group": "P2_1/m", "property": "plasma frequency and Fermi velocity", "method": {"name": "r²SCAN", "program": "The DFT code and BoltzTraP2 26.3.1", "known_error": "In our tests on 28 metals, its plasma frequencies missed the measured ones by 13% in the median and were mostly too high, most of all in the magnets Fe and FeSn, at 1.7 and 2.6 times the measured."}, "notes": ["BoltzTraP2 interpolated the bands from 494 irreducible k-points. The sums over the Fermi surface are at 300 K, without spin–orbit coupling. The plasma frequency is Drude's, unscreened. All electrons are taken to have one mean free path λ, which isn't calculated. Correlations that make electrons heavier are left out."], "structure": {"cell": {"a": 4.89, "b": 3.462, "c": 6.971, "beta": 109.75}, "sites": [["Ti", "2e", 0.2205, 0.25, 0.4261], ["Ti", "2e", 0.7172, 0.25, 0.9271], ["Ni", "2e", 0.6396, 0.25, 0.2973], ["P", "2e", 0.138, 0.25, 0.7915]], "relaxed_in": "r²SCAN", "starting_structure": "a calculated one from the Alexandria database"}, "values": {"plasma_frequency_eV": 2.79, "rms_fermi_velocity_1e5_m_per_s": 2.67, "resistivity_times_mean_free_path_1e-16_ohm_m2": 18.6, "lowest_plasma_frequency_eV": 1.8, "highest_plasma_frequency_eV": 3.91, "resistivity_times_mean_free_path_along_best_axis_1e-16_ohm_m2": 10.5, "resistivity_times_mean_free_path_along_worst_axis_1e-16_ohm_m2": 35.6}, "ground_state": {"method": "r²SCAN", "program": "dft", "energy_above_hull_meV_per_atom": 38, "magnetic_order": "none"}, "notes_on_the_results": {"notes": ["The plasma frequency is 3.91 eV along b, 2.20 at 13° from the normal to the bc plane and 1.80 at 13° from c, with a root mean square of 2.79. On their own k-mesh, these sums have 0.58 states per eV and atom at the Fermi level.", "The resistivity times λ is 10.5 × 10⁻¹⁶ Ω m² along b, 26.8 at 12° from the normal to the bc plane and 35.6 at 12° from c, with a harmonic mean of 18.6."]}, "run_times": {"this_property": ["r²SCAN single point with band energies, 3 runs (8 atoms, 378 k-points): from 8 s (bands at 180 k-points) to 10 s (bands at 494 k-points) on 16 vCPUs (AMD EPYC), summing to 27 s.", "BoltzTraP2, band interpolation and Boltzmann transport, 2 runs (8 atoms, 7 bands): 4 s (180 irreducible k-points) and 4 s (494 irreducible k-points) on 4 vCPUs (AMD EPYC).", "Together these used 7.7 vCPU-minutes."]}}